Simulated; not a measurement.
{"formula": "ScInSn", "space_group": "P2_1/c", "property": "relaxed structure and formation energy", "method": {"name": "r²SCAN", "program": "dft", "known_error": "On alloys and other crystals with few anions or none in our tests, it missed measured formation enthalpies by 0.05 eV per atom and volumes by 1.5% on average. Its competing phases and elements may have used any of our builds. Put on one zero, their energies agreed within 0.13 meV per atom in nine of ten, but about one magnetic run in fifty ended in another state."}, "notes": ["A learned potential took the relaxation's first steps, and DFT finished it. No distortion of lower symmetry was looked for, except any that an order of spins or orbitals brings, so the crystal may be unstable against one.", "The values with spin–orbit coupling rest on a further run, with no atom moved. All the others leave it out.", "The hull is built from a list of measured and predicted phases of these elements, in the same method. Most of those were relaxed by a learned potential and then loosely by DFT, which in a few left the potential's cell as it was.", "In our tests the cohesive energies of 22 transition metals missed by 0.4 eV per atom on average, and a compound carries its elements' errors in proportion.", "The states at the Fermi level are averaged over about 0.1 eV.", "The formation energy is relative to hcp Sc (ferromagnetic in r²SCAN, unlike the real metal; the moments lower that metal by about 40 meV per Sc atom), tetragonal In and grey Sn.", "r²SCAN puts grey tin, the reference for Sn, about 0.1 eV per atom too far below white tin, the metal (against the real difference in Mehl et al., arXiv:2010.07168). So a metal's formation energy can be about 0.1 eV too high for each Sn atom, as our fit to measured intermetallics also finds, with a wide scatter. That changes its energy above the hull only where elemental Sn is a competing phase."], "structure": {"cell": {"a": 8.372, "b": 5.924, "c": 6.161, "beta": 110.59}, "sites": [["Sc", "4e", 0.1625, 0.1155, 0.1987], ["In", "4e", 0.4834, 0.2033, 0.6391], ["Sn", "4e", 0.1601, 0.6124, 0.1952]], "relaxed_in": "r²SCAN", "before_relaxation": {"source": "a calculated one from the Alexandria database", "space_group": "P2_1/c", "cell": {"a": 8.438, "b": 5.956, "c": 6.155, "beta": 110.7}, "sites": [["Sc", "4e", 0.1618, 0.1144, 0.1974], ["In", "4e", 0.4827, 0.2085, 0.6352], ["Sn", "4e", 0.1593, 0.6117, 0.1944]]}}, "values": {"formation_energy_eV_per_atom": -0.434, "energy_above_hull_meV_per_atom": 54, "cohesive_energy_eV_per_atom": 3.66, "band_gap_eV": 0.0, "states_at_fermi_level_per_eV_per_atom": 0.37, "unenhanced_sommerfeld_coefficient_mJ_per_K2_per_mol_of_atoms": 0.86, "density_g_per_cm3": 6.47, "volume_Å3_per_atom": 23.84, "magnetic_order": "none", "formation_energy_with_spin_orbit_eV_per_atom": -0.436, "band_gap_with_spin_orbit_eV": 0.0, "states_at_fermi_level_with_spin_orbit_per_eV_per_atom": 0.37, "dimensions_of_bonding": 3, "is_polar": false, "nearest_neighbours_Å": {"Sc–Sn": 2.94, "In–Sn": 3.0}, "neighbours": {"Sc": "6 Sn at 2.94 to 3.38 Å, 3 In (1 at 3.03, 1 at 3.12 and 1 at 3.36 Å) and 3 Sc (1 at 3.25 and 2 at 3.47 Å)", "In": "2 Sn at 3.00 and 3.41 Å, 5 In (1 at 3.02, 2 at 3.13 and 2 at 3.23 Å) and 3 Sc (1 at 3.03, 1 at 3.12 and 1 at 3.36 Å)", "Sn": "6 Sc at 2.94 to 3.38 Å, 2 In at 3.00 and 3.41 Å and 3 Sn (1 at 3.20 and 2 at 3.49 Å)"}, "lowest_mixture_of_other_formulas": [{"formula": "ScIn3", "space_group": "Pm-3m", "share_of_atoms": 0.444, "formation_energy_eV_per_atom": -0.396, "structure_is_from": "the Materials Project"}, {"formula": "ScSn2", "space_group": "I4_1/amd", "share_of_atoms": 0.333, "formation_energy_eV_per_atom": -0.473, "structure_is_from": "the Materials Project"}, {"formula": "ScSn", "space_group": "I4_1/amd", "share_of_atoms": 0.222, "formation_energy_eV_per_atom": -0.695, "structure_is_by_analogy": true}], "energy_above_that_mixture_meV_per_atom": 54}, "notes_on_the_results": {"notes": ["Another structure of this formula, one from Alexandria in space group Cmcm, lies 43 meV per atom below the crystal. That structure has a formation energy of −0.478 eV per atom and 23.2 Å³ per atom, and is listed with 6 atoms in its primitive cell. On its own mesh of k-points, that structure's gap is zero in r²SCAN.", "No lower state came from starting with parallel spins."]}, "run_times": {"relaxation_and_ground_state": ["The learned potential PET-MAD, first guess at the structure, which DFT may not use (12 atoms): 13 s on 4 vCPUs (AMD EPYC).", "r²SCAN single point, 2 runs (12 atoms): 13 s (36 k-points, spin-polarised) and 23 s (120 k-points, light settings) on 4 vCPUs.", "r²SCAN single point, 3 runs (12 atoms): from 9 s (120 k-points, spin-polarised, light settings) to 46 s (336 k-points) on 16 vCPUs, summing to 65 s.", "r²SCAN relaxation, 2 runs (12 atoms): 23 s (336 k-points, 5 steps) and 64 s (150 k-points, 7 steps) on 16 vCPUs.", "r²SCAN single point with band energies (12 atoms, 160 k-points, bands at 244 k-points): 31 s on 16 vCPUs (Intel Xeon).", "r²SCAN single point with density of states (12 atoms, 80 k-points, 640-point k-mesh for the density of states): 25 s on 16 vCPUs (Intel Xeon).", "r²SCAN+SOC single point with density of states (12 atoms, 80 k-points, 640-point k-mesh for the density of states): 47 s on 16 vCPUs (AMD EPYC).", "Together these used 71 vCPU-minutes."]}}